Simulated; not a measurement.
{"formula": "GdCuSnTe3", "space_group": "Cmcm", "property": "relaxed structure and formation energy", "method": {"name": "r²SCAN+rVV10", "program": "our DFT code"}, "notes": ["A learned potential took the relaxation's first steps, and DFT finished it. No distortion of lower symmetry was looked for, except any that an order of spins or orbitals brings, so the crystal may be unstable against one.", "The values with spin–orbit coupling rest on a further run, with no atom moved and the spins started along c. All the others leave it out. In our tests on six compounds, our DFT code and VASP differed by 0.01 eV per atom on average in the coupling's effect on the formation energy.", "The hull is built from a list of measured and predicted phases of these elements, in the same method. Most of those were relaxed by a learned potential and then loosely by DFT, which in a few left the potential's cell as it was.", "In our tests the cohesive energies of 22 transition metals missed by 0.4 eV per atom on average, and a compound carries its elements' errors in proportion.", "A label such as Te1 counts that element's sites, in the structure's order.", "Our list of phases has no other structure of this formula, so none was compared.", "Without spin–orbit coupling, a narrow gap in r²SCAN+rVV10 of a compound of Sb, Te, Hg or Tl can be too wide as well as too narrow.", "With spin–orbit coupling a gap in r²SCAN+rVV10 is usually too narrow, so it needn't be nearer the real one than the gap without.", "r²SCAN+rVV10 can choose the wrong magnetic order, or give one to a crystal that really has none."], "caution": "Some of these results are doubtful; see the notes after them.", "structure": {"cell": {"a": 4.241, "b": 14.361, "c": 11.219}, "sites": [["Gd", "4a", 0, 0, 0], ["Cu", "4c", 0, 0.4724, 0.25], ["Sn", "4c", 0, 0.7658, 0.25], ["Te", "4c", 0, 0.0855, 0.25], ["Te", "8f", 0, 0.3541, 0.0706]], "relaxed_in": "r²SCAN+rVV10", "before_relaxation": {"source": "a calculated one from the Open Quantum Materials Database", "space_group": "Cmcm", "cell": {"a": 4.255, "b": 14.532, "c": 11.219}, "sites": [["Gd", "4a", 0, 0, 0], ["Cu", "4c", 0, 0.4702, 0.25], ["Sn", "4c", 0, 0.7638, 0.25], ["Te", "4c", 0, 0.0855, 0.25], ["Te", "8f", 0, 0.3535, 0.0677]]}}, "values": {"formation_energy_eV_per_atom": -0.752, "energy_above_hull_meV_per_atom": 47, "cohesive_energy_eV_per_atom": 3.99, "band_gap_eV": 0.6, "gap_is_direct": false, "least_direct_gap_eV": 0.96, "density_g_per_cm3": 7.02, "volume_Å3_per_atom": 28.47, "magnetic_order": "antiferromagnetic", "kind_of_order_is_decided_in_this_method": false, "net_moment_μB_per_formula_unit": 0.0, "formation_energy_with_spin_orbit_eV_per_atom": -0.742, "band_gap_with_spin_orbit_eV": 0.47, "dimensions_of_bonding": 3, "is_polar": false, "nearest_neighbours_Å": {"Cu–Te": 2.63, "Gd–Te": 3.06, "Sn–Te": 3.19}, "neighbours": {"Gd": "6 Te (2 at 3.06 and 4 at 3.08 Å) and 4 Cu at 3.54 Å [GdTe₆ octahedron, angles 87 to 93°]", "Cu": "4 Te (2 at 2.63 and 2 at 2.67 Å) and 4 Gd at 3.54 Å [CuTe₄ tetrahedron, angles 100 to 113°]", "Sn": "6 Te (4 at 3.19 and 2 at 3.35 Å) [SnTe₆ trigonal prism; 2 more Te at 3.99 Å]", "Te1": "2 Cu at 2.67 Å (105° apart), 2 Gd at 3.06 Å and 2 Sn at 3.35 Å", "Te2": "1 Cu at 2.63 Å, 2 Gd at 3.08 Å and 2 Sn at 3.19 Å"}, "shortest_distances_of_other_pairs_Å": {"Cu–Sn": 3.65}, "lowest_mixture_of_other_formulas": [{"formula": "Gd2Te3", "space_group": "Pnma", "share_of_atoms": 0.417, "formation_energy_eV_per_atom": -1.648, "structure_is_from": "the Materials Project"}, {"formula": "SnTe", "space_group": "Fm-3m", "share_of_atoms": 0.267, "formation_energy_eV_per_atom": -0.283, "structure_is_from": "the Materials Project"}, {"formula": "Cu5Sn2Te7", "space_group": "C2", "share_of_atoms": 0.233, "formation_energy_eV_per_atom": -0.16, "structure_is_from": "the Materials Project"}, {"formula": "Cu", "share_of_atoms": 0.083}], "energy_above_that_mixture_meV_per_atom": 47}, "notes_on_the_results": {"notes": ["Through its 6 Te, Gd shares edges with 2 Gd, 4 Cu and 2 Sn, and corners with 2 Gd (Gd–Te–Gd 133°) and 8 Sn. Through its 4 Te, Cu shares edges with 4 Gd and 3 Sn, and corners with 2 Cu (Cu–Te–Cu 105°) and 2 Sn. Through its 6 Te, Sn shares faces with 2 Sn, edges with 2 Gd and 3 Cu, and corners with 8 Gd and 2 Cu.", "The formation energy is relative to ferromagnetic hcp Gd, fcc Cu, grey Sn and trigonal Te.", "The magnetic order is undecided, since the lowest states are too close to rank with confidence.", "The gap depends on the order: in r²SCAN+rVV10 and on the same k-points, another state, with a net moment of 7.0 μB per formula unit, has a gap that is 0.17 eV narrower.", "The band gap is indirect, from a point near k = (0.12, 0, 0.16) to the zone-boundary point k = (0.5, 0.5, 0). The least direct gap lies at the zone-boundary point k = (0, 1, 0). Here k is in the reciprocal axes of the conventional cell."], "on_the_method": {"known_error": "On compounds with a large volume per atom in our tests, it missed measured formation enthalpies by 0.06 eV per atom and volumes by 1.7% on average. Its competing phases and elements may have used any of our builds. Put on one zero, their energies agreed within 0.13 meV per atom in nine of ten, but about one magnetic run in fifty ended in another state."}}, "run_times": {"relaxation_and_ground_state": ["The learned potential PET-OMat, first guess at the structure, which DFT may not use (12 atoms): 10 s on 4 vCPUs (Intel Xeon).", "Our DFT code, r²SCAN+rVV10 single point, 3 runs (12 atoms, spin-polarised): from 12 s (24 k-points) to 15 s (48 k-points, light settings) on 4 vCPUs (AMD EPYC), summing to 41 s.", "Our DFT code, r²SCAN+rVV10 single point, 9 runs (spin-polarised): from 5 s (12 atoms, 48 k-points, light settings) to 25 s (24 atoms, 24 k-points, light settings) on 16 vCPUs, summing to 1.9 min.", "Our DFT code, r²SCAN+rVV10 relaxation, 3 runs (12 atoms, spin-polarised): from 14 s (108 k-points, 2 steps) to 32 s (81 k-points, 6 steps) on 16 vCPUs, summing to 74 s.", "Our DFT code, r²SCAN+rVV10 single point with band energies, 4 runs (12 atoms, spin-polarised): from 11 s (108 k-points, bands at 15 k-points) to 62 s (108 k-points, bands at 140 k-points) on 16 vCPUs, summing to 1.7 min.", "Our DFT code, r²SCAN+rVV10+SOC single point with band energies, 2 runs (12 atoms, 48 k-points): 52 s (bands at 13 k-points) and 69 s (with a search for the band edges over many further k-points) on 16 vCPUs (Intel Xeon).", "Together these used 1.9 vCPU-hours."]}}